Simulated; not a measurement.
{"formula": "C10H8N6", "space_group": "P2_1/c", "property": "spin–orbit splittings at the band edges", "method": {"name": "r²SCAN with spin–orbit coupling", "program": "dft", "known_error": "In our tests on 11 semiconductors with no atom heavier than tellurium, r²SCAN's split-off energies were typically 5% under the measured ones (in Carrier and Wei, arXiv:cond-mat/0403409), while its gaps are usually too narrow, and its spin splittings have had only one test against measurement (Sakano et al., arXiv:1205.3005)."}, "notes": ["The bands, and so the gap, were made self-consistent with spin–orbit coupling, with no atom moved.", "The crystal has an inversion, which with time reversal keeps every level twofold, so no band's spins are split.", "Coordinates of k are in the reciprocal axes of the conventional cell.", "The remaining notes are on the crystal's structure and ground state.", "In a crystal of molecules, the gap in r²SCAN+rVV10 was typically 35 to 45% narrower than by G₀W₀ in our tests."], "values": {"r²SCAN_gap_without_the_coupling_eV": 3.12, "r²SCAN_gap_with_the_coupling_eV": 3.12, "valence_top_at": "zone-boundary point k = (0.5, 0, 0)", "conduction_bottom_at": "near k = (0.5, 0.46, 0)", "valence_spin_splitting_meV": 0, "valence_spin_splitting_coefficient_α_eV_Å": 0, "conduction_spin_splitting_meV": 0, "conduction_spin_splitting_coefficient_α_eV_Å": 0}, "structure": {"cell": {"a": 6.979, "b": 5.158, "c": 12.932, "beta": 100.56}, "sites": [["C", "4e", 0.0095, 0.1017, 0.4631], ["C", "4e", 0.0732, 0.5839, 0.6526], ["C", "4e", 0.1241, 0.1223, 0.8653], ["C", "4e", 0.3498, 0.7217, 0.0815], ["C", "4e", 0.4377, 0.0138, 0.6313], ["H", "4e", 0.1679, 0.0479, 0.2026], ["H", "4e", 0.2314, 0.0181, 0.831], ["H", "4e", 0.3654, 0.7211, -0.0008], ["H", "4e", 0.4256, 0.6101, 0.6209], ["N", "4e", 0.1456, 0.7409, 0.0898], ["N", "4e", 0.1748, 0.1828, 0.437], ["N", "4e", 0.506, 0.2, 0.6714]], "relaxed_in": "r²SCAN+rVV10", "starting_structure": "a measured one from the Crystallography Open Database"}, "ground_state": {"method": "r²SCAN+rVV10", "program": "dft", "energy_above_hull_meV_per_atom": 273, "magnetic_order": "none"}, "notes_on_the_results": {"notes": ["Without the coupling, neither edge is a threefold level that lies clear of the other bands, so no split-off energy is given.", "The remaining notes are on the crystal's structure and ground state.", "Its volume ends 7% smaller than in the measured structure from which it began. The calculation leaves out thermal and zero-point expansion."]}, "run_times": {"this_property": ["r²SCAN single point, 2 runs (48 atoms): 6 s (24 k-points) and 23 s (105 k-points) on 16 vCPUs (Intel Xeon).", "r²SCAN single point with band energies, 3 runs (48 atoms, 24 k-points): from 13 s (bands at 74 k-points) to 27 s (bands at 38 k-points) on 16 vCPUs (Intel Xeon), summing to 54 s.", "r²SCAN+SOC single point with band energies (48 atoms, 24 k-points, with a search for the band edges over many further k-points): 30 s on 16 vCPUs (Intel Xeon).", "Together these used 30 vCPU-minutes."]}}